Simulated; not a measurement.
{"formula": "MnSn2", "space_group": "I4/mcm", "property": "a calculation that gave no result", "of": {"calculation": "a search for hops in a learned potential", "settings": {"ion": "Sn", "by": "vacancy"}}, "method": {"name": "a search for hops in a learned potential, for the crystal as relaxed in r²SCAN", "program": "UPET 0.3.1, and the DFT code"}, "notes": ["The remaining notes are on the crystal's structure and ground state.", "r²SCAN puts grey tin, the reference for Sn, about 0.1 eV per atom too far below white tin, the metal (against the real difference in Mehl et al., arXiv:2010.07168). So a metal's formation energy can be about 0.1 eV too high for each Sn atom, as our fit to measured intermetallics also finds, with a wide scatter. That changes its energy above the hull only where elemental Sn is a competing phase.", "r²SCAN can give a metal moments that are too large, or that the real one lacks, and can choose the wrong order.", "r²SCAN's large moments on Mn made several metals' volumes over 5% too large in our tests."], "caution": "The crystal's structure or ground state is in some doubt; see the notes after the results.", "structure": {"cell": {"a": 6.733, "c": 5.577}, "sites": [["Mn", "4a", 0, 0, 0.25], ["Sn", "8h", 0.1656, 0.6656, 0]], "relaxed_in": "r²SCAN", "starting_structure": "a measured one from the Crystallography Open Database"}, "ground_state": {"method": "r²SCAN", "program": "dft", "energy_above_hull_meV_per_atom": 49, "magnetic_order": "antiferromagnetic"}, "notes_on_the_results": {"notes": ["No barrier is given for Sn by vacancies, since the lowest path that was found between Sn's own sites needs a hop of 3.22 Å, while Mn's lie 2.87 Å from them, so that a cycle of jumps through those, which isn't tried, may be lower. So DFT had no sound path to calculate. The search ran in the learned potential PET-OMat, in a supercell of 96 atoms that repeats every 13.5 Å, with the crystal's lattice held. The vacancy and its saddles were then relaxed again in a cell of 192 atoms (14.7 Å), whose energies are given. Energies are counted from the vacancy's lowest form. The lowest hops are one of 3.22 Å, with its saddle at 0.40 eV; one of 3.55 Å in the ab plane, at 0.69 eV; one of 3.15 Å along ⟨110⟩, at 1.02 eV; one of 3.57 Å in the bc plane, at 1.03 eV. Of 5 candidate hops, 4 were followed to a saddle. As the potential relaxes them, without DFT, the hops that it followed to a saddle cross the crystal along c at 0.40 eV, which fails a check and may be far off. That figure doesn't count as a value. Every barrier, place, length and energy here, but the perfect crystal's, comes from structures that the learned potential relaxed and DFT didn't. Within one search, any second potential only recalculates the energies, with no atom moved, and its figures aren't given here.", "The remaining notes are on the crystal's structure and ground state.", "Its volume ends 6% larger than in the measured structure from which it began, which is beyond the usual error.", "In its magnetic order, a distortion shifts atoms by up to 0.03 Å, which is averaged out in the structure that is given."]}, "run_times": {"this_calculation": ["The learned potential PET-OMat, relaxations and nudged elastic bands for a vacancy's hops, then single points of the smaller cell in MACE-MPA-0 (95 atoms, at least 4 paths, minima and saddles relaxed again with 191 atoms): 91 s on 16 vCPUs (AMD EPYC)."]}}